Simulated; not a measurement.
{"formula": "RaIn2O4", "space_group": "P2_1/m", "property": "electric field gradients and quadrupole couplings", "method": {"name": "r²SCAN", "program": "dft", "known_error": "In our tests on 74 crystals, 83 quadrupole couplings of various elements lay typically 10% from the measured ones, and within 25% four times in five, though small ones can be far off."}, "notes": ["The gradients are for atoms at rest. Vzz is the tensor's principal value of largest size. A coupling is the size of eQVzz/h, for the isotope's tabulated quadrupole moment Q (Stone, IAEA, INDC(NDS)-0833, 2021). A site's number counts its element's sites in the structure's order.", "Spin–orbit coupling is left out, which can move the gradients at and beside In. In our tests it moved some heavy elements' by next to nothing, and Bi's in Bi₂Se₃ by over half.", "We haven't compared a gradient at Ra with measurement, so the known error doesn't cover it.", "The remaining notes are on the crystal's structure and ground state.", "Nearly all the compounds of Ra from which the hull is built are copies of like elements' compounds, so a missing competing phase is likelier than usual.", "The gap of an oxide of Zn, Cd, In or tetravalent Sn in r²SCAN is often half the real one."], "caution": "Some of these results are doubtful; see the notes after them.", "structure": {"cell": {"a": 6.413, "b": 4.39, "c": 8.253, "beta": 101.1}, "sites": [["Ra", "2e", 0.2303, 0.25, 0.4245], ["In", "2e", 0.3464, 0.25, 0.8716], ["In", "2e", 0.8447, 0.25, 0.8926], ["O", "2e", 0.0412, 0.25, 0.7028], ["O", "2e", 0.1454, 0.25, 0.068], ["O", "2e", 0.5608, 0.25, 0.6979], ["O", "2e", 0.637, 0.25, 0.0683]], "relaxed_in": "r²SCAN", "starting_structure": "a guess, made by putting other elements into another crystal's structure, with its cell estimated from like compounds, by learned potentials and a fit to DFT's volumes"}, "values": {"sites": {"Ra": {"Vzz_1e21_V_per_m2": -16.5, "asymmetry": 0.33}, "In1": {"Vzz_1e21_V_per_m2": 5.33, "asymmetry": 0.99, "isotope": "115In", "quadrupole_coupling_size_MHz": 99.5, "highest_NQR_line_MHz": 15.2}, "In2": {"Vzz_1e21_V_per_m2": 7.15, "asymmetry": 0.61, "Vzz_axis": "along b (towards a neighbouring O)", "isotope": "115In", "quadrupole_coupling_size_MHz": 133, "highest_NQR_line_MHz": 21.6}, "O1": {"Vzz_1e21_V_per_m2": -4.97, "asymmetry": 0.64, "isotope": "17O", "quadrupole_coupling_size_MHz": 3.08, "highest_NQR_line_MHz": 0.865}, "O2": {"Vzz_1e21_V_per_m2": 2.82, "asymmetry": 0.23, "isotope": "17O", "quadrupole_coupling_size_MHz": 1.75, "highest_NQR_line_MHz": 0.519}, "O3": {"Vzz_1e21_V_per_m2": -4.97, "asymmetry": 0.48, "isotope": "17O", "quadrupole_coupling_size_MHz": 3.08, "highest_NQR_line_MHz": 0.886}, "O4": {"Vzz_1e21_V_per_m2": 2.03, "asymmetry": 0.39, "isotope": "17O", "quadrupole_coupling_size_MHz": 1.26, "highest_NQR_line_MHz": 0.367}}}, "ground_state": {"method": "r²SCAN", "program": "dft", "energy_above_hull_meV_per_atom": 0, "magnetic_order": "none"}, "notes_on_the_results": {"notes": ["By Löwdin's projections, In1's p orbital along the axis of Vzz holds 0.38 electrons, and the two across it 0.39 each on average; In2's p orbital along the axis of Vzz holds 0.40 electrons, and the two across it 0.41 each on average. These counts move charge from anions to cations, so they compare only between sites with like neighbours, and to about 0.03 electron. In our tests an imbalance of under 0.2 electron followed the gradient poorly.", "Where the asymmetry is near 1, Vzz's sign and axis say little."]}, "run_times": {"this_property": ["r²SCAN single point with electric field gradients (14 atoms, 180 k-points): 23 s on 4 vCPUs (AMD EPYC).", "r²SCAN single point (14 atoms, 180 k-points): 31 s on 4 vCPUs (AMD EPYC).", "Together these used 3.6 vCPU-minutes."]}}